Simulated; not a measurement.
{"formula": "Ni2RuZnN", "space_group": "P4/mmm", "property": "Bader charges", "method": {"name": "r²SCAN, with Bader's analysis of the density", "program": "our DFT code", "known_error": "In our tests on over 100 crystals, our DFT code's and VASP's mean charges of an element differed by 0.01 e in the median, and by about 0.3 e at most, in perchlorates, where our DFT code's match a calculation with all the electrons."}, "notes": ["A Bader charge is not an oxidation state: in a salt it's usually smaller, and in an alloy it also counts how the atoms share the space.", "Our own script averages the atoms' charges, and gives any maximum of the density on a bond between two like atoms of a non-metal or metalloid to those atoms.", "Electrons between the atoms, as in an electride, count as an atom's unless the density has a maximum there."], "caution": "The crystal's structure or ground state is in some doubt; see the notes after the results.", "structure": {"cell": {"a": 3.772, "c": 3.91}, "sites": [["Ni", "2e", 0, 0.5, 0.5], ["Ru", "1a", 0, 0, 0], ["Zn", "1c", 0.5, 0.5, 0], ["N", "1b", 0, 0, 0.5]], "relaxed_in": "r²SCAN", "starting_structure": "a calculated one from the Alexandria database"}, "values": {"mean_charges_e": {"Ni": 0.33, "Ru": 0.23, "Zn": 0.34, "N": -1.23}, "mean_basin_volumes_Å3": {"Ni": 10.7, "Ru": 14.8, "Zn": 12.0, "N": 7.4}}, "ground_state": {"method": "r²SCAN", "program": "our DFT code", "energy_above_hull_meV_per_atom": 60, "magnetic_order": "ferromagnetic", "kind_of_order_is_decided_in_this_method": false}, "notes_on_the_results": {"notes": ["The remaining notes are on the crystal's structure and ground state.", "The magnetic order is undecided, since the lowest states are too close to rank with confidence. DFT often gives a metal weak moments that the real one lacks, so this one's may not be real."]}, "run_times": {"this_property": ["Our DFT code, r²SCAN single point with Bader charges (5 atoms, 1,458 k-points, spin-polarised): 58 s on 4 vCPUs (Intel Xeon)."]}}